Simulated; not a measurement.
{"formula": "Ba3SrIr2O9", "space_group": "C2/c", "property": "Mössbauer parameters", "of": {"nucleus": "193Ir"}, "method": {"name": "r²SCAN", "program": "dft", "known_error": "These runs use the DFT code's usual PAW data, as the ground state did."}, "notes": ["The hyperfine field rests on the calculated magnetic order, leaves out its orbital and dipolar parts, which can be as large, and isn't given as a value. It has hardly been tested at this nucleus, and may be several times off.", "Spin–orbit coupling is left out, which can move the gradients at and beside Ir. In our tests it moved some heavy elements' by next to nothing, and Bi's in Bi₂Se₃ by over half.", "The gradients are those of the magnetic state, whose order, uneven filling of the orbitals or slight distortion can give a site a gradient or an asymmetry that the structure's symmetry forbids.", "The gradient at Ir depends on how its open d shell is filled, which spin–orbit coupling, left out here, can change. In our tests on four salts of Fe with nearly degenerate d orbitals, the splittings were mostly 1.6 to 3 times too large.", "The remaining notes are on the crystal's structure and ground state.", "The magnetic orders were compared without spin–orbit coupling, which is strong on Ir, and can change which is lowest.", "r²SCAN can choose the wrong magnetic order, or give one to a crystal that really has none."], "caution": "The crystal's structure or ground state is in some doubt; see the notes after the results.", "structure": {"cell": {"a": 6.029, "b": 10.322, "c": 14.891, "beta": 92.95}, "sites": [["Ba", "4e", 0, 0.0098, 0.25], ["Ba", "8f", 0.0076, 0.3331, 0.5899], ["Sr", "4a", 0, 0, 0], ["Ir", "8f", 0.0229, 0.336, 0.1663], ["O", "4e", 0, 0.4912, 0.25], ["O", "8f", 0.0444, 0.1817, 0.095], ["O", "8f", 0.1784, 0.4083, 0.4239], ["O", "8f", 0.2311, 0.0904, 0.8933], ["O", "8f", 0.2287, 0.2613, 0.2649]], "relaxed_in": "r²SCAN", "starting_structure": "a calculated one from the Materials Project"}, "values": {"sites": {"Ir": {"isomer_shift_mm_per_s": 0.12, "quadrupole_splitting_mm_per_s": 3.35, "Vzz_1e21_V_per_m2": 21.6, "asymmetry": 0.16, "Vzz_axis": "along c", "contact_hyperfine_field_T": null}}}, "ground_state": {"method": "r²SCAN", "program": "dft", "energy_above_hull_meV_per_atom": 13, "magnetic_order": "antiferromagnetic"}, "notes_on_the_results": {"notes": ["The parameters are for atoms at rest. Velocities are for the γ ray of 73 keV. The splitting has the sign of eQVzz, for the ground level's tabulated quadrupole moment Q of +751 mb (Stone, IAEA, INDC(NDS)-0833, 2021).", "At Ir the calculation gives a contact hyperfine field of size 23.4 T.", "By Löwdin's projections in the DFT code, Ir's d orbitals hold 6.83 electrons, and dxy + dx²−y² − (dxz + dyz)/2 − dz² is +0.30, with z along the axis of Vzz. These counts move charge from anions to cations, so they compare only between sites with like neighbours, and to about 0.03 electron. A positive imbalance makes Vzz more positive, but uneven p orbitals, which aren't counted, often outweigh it.", "The isomer shift is against Ir metal, from the density at the nucleus by a straight line that is fitted to the measured shifts of 7 sites. So few sites make the known error itself unsure, and five of them are complex ions, which we calculated in salts of our own choice.", "The remaining notes are on the crystal's structure and ground state.", "Without a U, the gap in r²SCAN of a compound with moments on an open d shell can be several times too narrow.", "By the formula's charges, its Ir has four 5d electrons, and in an octahedron spin–orbit coupling usually leaves such an ion with no moment (J = 0). So the real crystal may well have no moments on Ir, and no order of them. In our tests K₂OsBr₆ and Ba₂YIrO₆ kept their moments even with the coupling, though both are really non-magnetic (Warzanowski et al., doi:10.1103/PhysRevB.108.125120, 2023; and Hammerath et al., arXiv:1707.06027, 2017).", "We don't give the band gap with spin–orbit coupling, which is in doubt."]}, "run_times": {"this_property": ["r²SCAN single point with electric field gradients (60 atoms, 112 k-points, spin-polarised): 1.9 min on 16 vCPUs (Intel Xeon).", "r²SCAN single point with electric field gradients on a coarser k-mesh as a check (60 atoms, 60 k-points, spin-polarised): 2.4 min on 16 vCPUs (Intel Xeon).", "r²SCAN single point (60 atoms, 96 k-points, spin-polarised): 7.3 min on 16 vCPUs (AMD EPYC).", "Together these used 3.1 vCPU-hours."]}}